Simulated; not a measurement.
{"formula": "Cs2AmCl4", "space_group": "I4/mmm", "property": "effective masses", "method": {"name": "r²SCAN+rVV10 without spin–orbit coupling or phonons, as the bare bands' conductivity masses, averaged over each edge's carriers at 300 K", "program": "The DFT code and BoltzTraP2 26.3.1", "known_error": "We have no test on magnets or on f bands, whose masses depend strongly on the functional."}, "notes": ["A carrier's mass is the harmonic mean over directions.", "The distance to the next band is the least at one k-point, among the states within 0.1 eV of the edge.", "A density-of-states mass is that of one band with both spins which would hold as many carriers.", "Spin–orbit coupling splits a degenerate valence top, and can make the holes' density-of-states mass lighter.", "The moments are held in their order, which a real crystal may have lost at 300 K. Another order, even of nearly the same energy, can halve or double a heavy mass.", "Values are capped at 50 mₑ. A heavier mass is only rough, and the interpolation's noise can make it far too light.", "In reality an actinide's 5f bands are much changed by spin–orbit coupling and by correlation, which are left out, so the figures for any edge that is made of them are only a rough guide.", "The remaining notes are on the crystal's structure and ground state.", "Nearly all the compounds of Am from which the hull is built are copies of like elements' compounds, so a missing competing phase is likelier than usual.", "In our tests against measurement, r²SCAN bound trivalent americium too weakly, by about 0.8 eV for each Am atom, and tetravalent by 0.4. So it can make americium divalent where it really isn't.", "r²SCAN puts the filled 5f levels of americium too high and the empty ones too low, so the real gap may be much wider than r²SCAN's, as it was by 1.5 to 2 eV in our tests of three dioxides.", "The ground state's two gaps alone don't show whether spin–orbit coupling has inverted the bands.", "With spin–orbit coupling a gap in r²SCAN+rVV10 is usually too narrow, unless the bands are inverted, so it needn't be nearer the real one than the gap without.", "r²SCAN+rVV10 can choose the wrong magnetic order, or give one to a crystal that really has none."], "caution": "Some of these results are doubtful; see the notes after them.", "structure": {"cell": {"a": 5.547, "c": 17.234}, "sites": [["Cs", "4e", 0, 0, 0.3595], ["Am", "2a", 0, 0, 0], ["Cl", "4c", 0, 0.5, 0], ["Cl", "4e", 0, 0, 0.1643]], "relaxed_in": "r²SCAN+rVV10", "starting_structure": "a calculated one, made by putting other elements into a structure from the Materials Project or the Crystallography Open Database, with its cell estimated from like compounds, by learned potentials and a fit to DFT's volumes"}, "values": {"electron_mass_mₑ": 0.5, "electron_masses_by_direction_mₑ": {"in the ab plane": 0.34, "along c": 12}, "electron_density_of_states_mass_mₑ": 0.78, "effective_density_of_conduction_states_at_300_K_per_cm3": 1.7e+19, "conduction_bottom_at": "Γ", "distance_to_the_next_conduction_band_of_its_spin_eV": 0.03, "distance_to_the_conduction_bottom_of_the_other_spin_eV": 0.17, "hole_mass_mₑ": 2.9, "hole_masses_by_direction_mₑ": {"in the ab plane": 2.0, "along c": "over 50"}, "hole_density_of_states_mass_mₑ": 4.0, "effective_density_of_valence_states_at_300_K_per_cm3": 2e+20, "valence_top_at": "Γ", "distance_to_the_next_valence_band_of_its_spin_eV": 0.0, "distance_to_the_valence_top_of_the_other_spin_eV": "over 3"}, "ground_state": {"method": "r²SCAN+rVV10", "program": "dft", "energy_above_hull_meV_per_atom": 39, "magnetic_order": "ferromagnetic", "kind_of_order_is_decided_in_this_method": false}, "notes_on_the_results": {"notes": ["Spin–orbit coupling, which is left out, takes much of r²SCAN+rVV10's gap, so the real masses may be far from these, and even several times lighter.", "Holes, whose edge lies at Γ: 1.97 mₑ in the ab plane and 320 along c, with a harmonic mean of 2.95. Their density-of-states mass, that of one band with both spins which would hold as many carriers as all their valleys do, is 3.98 mₑ. Two bands of one spin meet at the edge, to within 5 meV. The other spin's edge lies about 4.55 eV lower.", "The gap of these bands, 0.84 eV, is well under HSE06's, 2.05, so their edges may be other states than the real ones, or have other shapes.", "The remaining notes are on the crystal's structure and ground state.", "The magnetic order is undecided, since the lowest states are too close to rank with confidence."]}, "run_times": {"this_property": ["r²SCAN+rVV10 single point with band energies, 6 runs (7 atoms, 200 k-points, spin-polarised): from 24 s (bands at 30 k-points) to 61 s (bands at 320 k-points) on 16 vCPUs (Intel Xeon), summing to 3.9 min.", "BoltzTraP2, band interpolation and Boltzmann transport (7 atoms, 10 bands, 328 irreducible k-points): 12 s on 4 vCPUs (AMD EPYC).", "Together these used 63 vCPU-minutes."]}}